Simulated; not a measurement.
{"material": "amorphous B₅₆N₄₄ at 2.359 g/cm³", "family": "covalent amorphous films", "design": {"base": "B", "second": "N", "second_percent": 44, "third": null, "third_percent": 0, "fourth": null, "fourth_percent": 0, "packing": 68}, "nominal_atomic_percent": {"B": 56.0, "N": 44.0}, "method": "One cell of this glass, which learned potentials quenched from the melt and DFT then relaxed. One cell's values scatter about the glass's. Springs hindered gas molecules from forming while it was hot, and where there is Si they also hinder any O from bonding to C or H. The density is an input. So fast a quench leaves far more dangling bonds than a real film has, and the composition may really crystallise or unmix. VASP then calculated the cells in r²SCAN+rVV10 at one k-point, without spin. A learned potential proposes how the ions follow a strain or a field, and directions in which it slides are pinned. That can leave one cell's modulus a fifth too high. The moduli are Voigt's averages, an upper bound. Neighbours are counted within 0.4 Å of the sum of their covalent radii but not across four-membered rings, and their means are over the atoms other than hydrogen. The mean bond length averages each kind of bond's median, and leaves out bonds to hydrogen. The formation energy is from the elements' crystals and molecules, with no correction. The electrons' responses are plain r²SCAN's. The spectrum is of independent electrons on a finer mesh, with the empty bands raised by HSE06's shift. The index is at 633 nm, from ε∞ in a finite field, with that spectrum's dispersion.", "check_against_measurements": {"summary": "Against measurements on deposited films, at their measured densities, this method's mean error, and its root-mean-square error in a change, were: Young's modulus 15% high and 31% (9 cases, and 4 with no value); index 31% high and 76% (10 cases, and 7 with no value); dielectric constant κ 4% low and 23% (13 cases, and 1 with no value). Over amorphous materials of all sorts, they were 1% high and 2% for 50 bond lengths, and 1% high and 13% for 53 coordination numbers. The index did no better than predicting no change. No formation energy or thermal conductivity was compared.", "properties": {"Young's modulus": {"bar": "missed, with an error in a change of 31%, against a bar of 22% and 143% for predicting no change", "least_change_taken_as_resolved": "37%"}, "dielectric constant κ": {"bar": "missed, with an error in a change of 23%, against a bar of 15% and 40% for predicting no change", "least_change_taken_as_resolved": "27%"}, "mean bond length": {"bar": "missed, with an error in a change of 2.7% among films, against a bar of 2% and 22% for predicting no change", "least_change_taken_as_resolved": "4%"}, "mean coordination number": {"bar": "missed, with an error in a change of 13% (15% among films), against a bar of 10% and 69% for predicting no change", "least_change_taken_as_resolved": "17%"}}, "failed": {"refractive index": "an error in a change of 76%, against a bar of 3.5% and 18% for predicting no change"}}, "atoms_in_the_cell": {"B": 56, "N": 44}, "density_g_per_cm3": 2.359, "youngs_modulus_gpa": 245.752, "mean_coordination": 3.26, "mean_bond_length_angstrom": 1.514, "formation_energy_ev_per_atom": -0.759, "pressure_gpa": -2.113, "static_dielectric_constant": 8.117, "refractive_index": 2.376, "bulk_modulus_gpa": 164.42, "shear_modulus_gpa": 98.231, "electronic_dielectric_constant": 5.28, "hse06_gap_between_levels_at_gamma_ev": 1.299, "failures": [], "structure_from_the_learned_potential": {"cubic_cell_side_angstrom": 9.51, "positions_angstrom": {"B": [[2.132, 0.353, 4.272], [8.259, 2.912, 3.347], [2.846, 1.803, 3.016], [6.415, 9.303, 7.696], [5.099, 1.591, 6.623], [7.124, 7.58, 3.598], [5.316, 1.841, 9.151], [3.283, 0.229, 8.316], [9.28, 7.615, 5.135], [3.682, 0.537, 1.064], [1.98, 7.458, 7.647], [9.504, 4.591, 0.854], [8.41, 0.506, 3.661], [7.523, 9.02, 1.28], [4.175, 6.684, 0.774], [9.099, 7.871, 2.941], [0.897, 6.393, 2.082], [9.047, 5.384, 3.714], [3.56, 4.24, 3.988], [7.915, 2.8, 0.942], [7.974, 8.3, 5.886], [2.862, 2.92, 7.726], [8.552, 4.2, 6.697], [1.76, 8.968, 2.109], [5.571, 5.735, 3.536], [5.548, 7.4, 1.538], [3.381, 3.349, 6.189], [9.263, 2.552, 2.015], [1.561, 2.987, 0.29], [4.407, 4.323, 1.698], [1.107, 1.207, 8.208], [5.794, 6.748, 5.705], [0.238, 0.504, 6.002], [1.513, 4.045, 2.766], [1.466, 7.512, 5.274], [9.378, 6.58, 9.146], [3.471, 5.889, 6.209], [3.8, 8.105, 4.832], [4.789, 2.678, 1.445], [6.38, 2.082, 0.889], [7.285, 7.119, 7.847], [7.422, 5.075, 9.19], [8.601, 9.38, 8.325], [9.182, 1.383, 0.736], [7.117, 4.498, 5.073], [6.607, 1.884, 2.417], [3.406, 4.828, 8.911], [3.81, 0.982, 4.431], [5.382, 5.633, 7.867], [0.845, 5.934, 6.995], [5.785, 9.422, 9.237], [5.763, 9.134, 5.264], [6.284, 3.607, 7.589], [3.193, 7.859, 0.197], [0.168, 1.208, 2.832], [2.555, 1.452, 6.211]], "N": [[2.505, 3.637, 8.89], [2.537, 3.286, 3.369], [8.243, 4.156, 0.406], [0.873, 7.85, 2.343], [3.962, 5.487, 7.712], [5.416, 2.462, 7.748], [6.148, 6.63, 7.174], [6.097, 6.86, 2.786], [1.602, 0.759, 2.891], [3.948, 1.891, 5.668], [4.389, 0.593, 9.25], [2.515, 1.384, 7.685], [7.687, 8.521, 7.466], [7.329, 1.736, 3.596], [8.492, 0.105, 0.274], [4.631, 9.299, 4.417], [5.822, 0.38, 6.508], [2.057, 6.577, 6.354], [0.869, 3.564, 1.489], [0.907, 5.352, 3.177], [1.464, 1.042, 5.451], [0.213, 4.725, 6.815], [7.898, 8.738, 2.759], [3.806, 1.646, 1.891], [0.102, 0.514, 7.48], [3.922, 5.239, 0.704], [3.459, 4.503, 5.421], [0.727, 6.95, 8.071], [7.972, 6.4, 8.894], [8.753, 9.404, 5.121], [2.872, 8.379, 8.314], [0.456, 5.95, 0.811], [8.185, 4.223, 4.022], [2.402, 8.376, 4.643], [6.197, 4.646, 8.612], [6.227, 8.556, 0.879], [7.272, 3.785, 6.421], [4.317, 6.976, 5.515], [6.183, 5.51, 4.869], [8.55, 6.828, 3.826], [0.889, 1.77, 9.463], [6.676, 8.002, 5.077], [4.514, 4.837, 3.103], [2.856, 8.895, 1.226]]}}, "structure_relaxed_by_dft": {"cubic_cell_side_angstrom": 9.51, "positions_angstrom": {"B": [[2.148, 0.371, 4.273], [8.264, 2.919, 3.338], [2.745, 1.896, 2.8], [6.357, 9.265, 7.702], [5.099, 1.593, 6.608], [7.098, 7.618, 3.611], [5.354, 1.801, 9.155], [3.285, 0.234, 8.313], [9.254, 7.635, 5.13], [3.715, 0.503, 1.101], [1.962, 7.47, 7.65], [9.496, 4.607, 0.842], [8.37, 0.53, 3.678], [7.374, 9.261, 1.33], [4.173, 6.642, 0.791], [9.034, 7.947, 2.897], [0.885, 6.433, 2.068], [9.04, 5.429, 3.717], [3.585, 4.225, 3.95], [7.953, 2.769, 0.921], [7.958, 8.305, 5.915], [2.925, 2.899, 7.715], [8.559, 4.189, 6.725], [1.747, 8.982, 2.107], [5.606, 5.715, 3.539], [5.562, 7.404, 1.533], [3.404, 3.343, 6.147], [9.281, 2.563, 2.009], [1.599, 2.962, 0.283], [4.507, 4.258, 1.682], [1.128, 1.183, 8.208], [5.797, 6.744, 5.711], [0.228, 0.512, 6.007], [1.484, 4.082, 2.747], [1.444, 7.512, 5.262], [9.356, 6.624, 9.179], [3.449, 5.884, 6.199], [3.784, 8.066, 4.821], [4.985, 2.596, 1.482], [6.516, 1.857, 0.855], [7.281, 7.131, 7.864], [7.432, 5.086, 9.187], [8.593, 9.383, 8.349], [9.161, 1.417, 0.708], [7.137, 4.49, 5.076], [6.66, 1.886, 2.413], [3.429, 4.802, 8.921], [3.803, 0.877, 4.501], [5.384, 5.646, 7.875], [0.843, 5.931, 7.023], [5.718, 9.358, 9.213], [5.767, 9.122, 5.284], [6.272, 3.595, 7.602], [3.187, 7.87, 0.214], [0.171, 1.222, 2.836], [2.551, 1.427, 6.176]], "N": [[2.546, 3.615, 8.878], [2.531, 3.299, 3.305], [8.248, 4.162, 0.397], [0.813, 7.904, 2.298], [3.956, 5.488, 7.72], [5.352, 2.48, 7.737], [6.144, 6.641, 7.187], [6.088, 6.861, 2.799], [1.625, 0.797, 2.856], [3.954, 1.894, 5.62], [4.352, 0.615, 9.253], [2.535, 1.379, 7.649], [7.673, 8.531, 7.472], [7.326, 1.754, 3.679], [8.477, 0.116, 0.264], [4.636, 9.246, 4.44], [5.78, 0.369, 6.523], [2.035, 6.586, 6.347], [0.877, 3.582, 1.466], [0.904, 5.387, 3.166], [1.438, 1.08, 5.429], [0.227, 4.712, 6.837], [7.832, 8.808, 2.784], [3.873, 1.619, 1.945], [0.115, 0.514, 7.481], [3.941, 5.208, 0.726], [3.42, 4.499, 5.39], [0.732, 6.95, 8.097], [7.958, 6.426, 8.915], [8.755, 9.377, 5.136], [2.85, 8.398, 8.333], [0.457, 5.957, 0.805], [8.206, 4.258, 4.027], [2.376, 8.366, 4.627], [6.206, 4.647, 8.602], [6.155, 8.558, 0.894], [7.281, 3.763, 6.444], [4.305, 6.955, 5.519], [6.186, 5.494, 4.884], [8.555, 6.892, 3.83], [0.945, 1.737, 9.473], [6.668, 8.001, 5.1], [4.577, 4.766, 3.094], [2.876, 8.87, 1.261]]}}, "run_times": ["melt and quenches on learned NEPs in LAMMPS, and an anneal on PET-MAD-S 1.6, 6 runs (100 atoms): 3,018 to 5,863 s each on 4 vCPUs (AMD EPYC, Intel Xeon).", "r²SCAN+rVV10 relaxation in VASP, 6 runs (100 atoms): 326 to 1,897 s each on 16 vCPUs (AMD EPYC, Intel Xeon).", "r²SCAN response to a field in VASP, 4 runs (100 atoms): 648 to 1,225 s each on 16 vCPUs (AMD EPYC).", "r²SCAN+rVV10 force constants in VASP, 4 runs (100 atoms): 297 to 523 s each on 16 vCPUs (AMD EPYC, Intel Xeon).", "r²SCAN+rVV10 elastic constants in VASP, 5 runs (100 atoms): 620 to 875 s each on 16 vCPUs (AMD EPYC).", "HSE06 levels in VASP, 4 runs (100 atoms): 44 to 73 s each on 16 vCPUs (AMD EPYC).", "r²SCAN optical spectrum in VASP, 4 runs (100 atoms): 147 to 400 s each on 16 vCPUs (AMD EPYC).", "r²SCAN response to a field in VASP (again, by damped steps, as the Born charges had missed their sum rule) (100 atoms): 1,436 s on 16 vCPUs (AMD EPYC)."]}